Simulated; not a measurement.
{"formula": "Bi9Si6O26", "space_group": "P1", "property": "refractive index and optical absorption", "method": {"name": "r²SCAN by independent particles, moved to HSE06's gap, without excitons, local fields, phonons or spin–orbit coupling", "program": "dft", "known_error": "We have no test on magnets, and in our tests on 54 other crystals with direct gaps over 1.2 eV, it missed the refractive index measured below the gap by 3% on average."}, "notes": ["In a magnet one shift for all transitions is crude, and those within an ion's own shell, which colour many such crystals, are missing. If p, d or f levels of Bi form a band edge, spin–orbit coupling mixes them, which can brighten a weak or forbidden transition, though not one that parity forbids, and can shrink the spread between polarisations.", "The onsets share the error of HSE06's gap. We have no test on such magnets, and in our tests on 44 magnetic insulators of 3d metals HSE06 missed the measured gap by 0.7 eV on average.", "Coordinates of k are in the reciprocal axes of the conventional cell.", "The remaining notes are on the crystal's structure and ground state.", "Where the moments lie on non-metals, the gap in r²SCAN can be far narrower than a hybrid functional's.", "r²SCAN can choose the wrong magnetic order, or give one to a crystal that really has none."], "caution": "Some of these results are doubtful; see the notes after them.", "structure": {"cell": {"a": 7.26, "b": 9.574, "c": 9.589, "alpha": 60.84, "beta": 89.55, "gamma": 89.45}, "sites": [["Bi", "1a", 0, 0, 0], ["Bi", "1a", 0.0021, 0.4559, 0.7527], ["Bi", "1a", 0.1816, 0.8718, 0.6765], ["Bi", "1a", 0.475, 0.9648, 0.2284], ["Bi", "1a", 0.4817, 0.4635, 0.9967], ["Bi", "1a", 0.4876, 0.2439, 0.7264], ["Bi", "1a", 0.6657, 0.8974, 0.6462], ["Bi", "1a", 0.7484, 0.5526, 0.3221], ["Bi", "1a", 0.9933, 0.2293, 0.2239], ["Si", "1a", 0.4393, 0.243, 0.3638], ["Si", "1a", 0.4446, 0.6041, 0.583], ["Si", "1a", 0.4477, 0.8232, 0.01], ["Si", "1a", 0.939, 0.6282, 0.961], ["Si", "1a", 0.9406, 0.843, 0.3883], ["Si", "1a", 0.945, 0.1964, 0.6075], ["O", "1a", 0.0014, 0.0908, 0.5199], ["O", "1a", 0.0021, 0.7541, 0.5763], ["O", "1a", 0.0406, 0.2407, 0.9873], ["O", "1a", 0.0864, 0.9861, 0.2818], ["O", "1a", 0.0921, 0.1525, 0.7523], ["O", "1a", 0.1125, 0.5698, 0.888], ["O", "1a", 0.2729, 0.2858, 0.2342], ["O", "1a", 0.2781, 0.912, 0.0535], ["O", "1a", 0.2853, 0.4678, 0.6785], ["O", "1a", 0.4166, 0.7197, 0.3957], ["O", "1a", 0.4293, 0.3281, 0.4737], ["O", "1a", 0.4319, 0.6344, 0.0761], ["O", "1a", 0.447, 0.0479, 0.4791], ["O", "1a", 0.4578, 0.7092, 0.6764], ["O", "1a", 0.4606, 0.9173, 0.8146], ["O", "1a", 0.5649, 0.2153, 0.956], ["O", "1a", 0.6136, 0.3153, 0.2379], ["O", "1a", 0.6193, 0.8575, 0.0993], ["O", "1a", 0.6227, 0.4837, 0.6161], ["O", "1a", 0.7397, 0.9277, 0.3769], ["O", "1a", 0.7408, 0.1328, 0.6862], ["O", "1a", 0.7539, 0.5849, 0.8935], ["O", "1a", 0.9361, 0.7243, 0.3154], ["O", "1a", 0.9395, 0.5388, 0.1516], ["O", "1a", 0.9429, 0.3846, 0.4883], ["O", "1a", 0.9662, 0.8231, 0.873]], "relaxed_in": "r²SCAN", "starting_structure": "a calculated one from the Materials Project"}, "values": {"refractive_index_at_long_wavelengths": 2.06, "electronic_permittivity": 4.26, "refractive_index_at_589_nm": 2.25, "refractive_index_at_589_nm_by_polarisation": {"nearly perpendicular to the bc plane": 2.08, "at 44° from b": 2.22, "at 15° from c": 2.44}, "birefringence_at_long_wavelengths": 0.148, "birefringence_at_589_nm": 0.357, "abbe_number": null, "onset_of_direct_absorption_at_1_per_μm_eV": 2.04, "onset_above_band_gap_eV": 0.12, "onset_of_direct_absorption_at_10_per_μm_eV": 5.25, "direct_absorption_at_589_nm_per_μm": 2.9, "efficiency_of_an_ideal_solar_cell_0.5_μm_thick_by_direct_absorption_percent": 18.3}, "ground_state": {"method": "r²SCAN", "program": "dft", "energy_above_hull_meV_per_atom": 82, "magnetic_order": "ferromagnetic", "kind_of_order_is_decided_in_this_method": false}, "notes_on_the_results": {"notes": ["Every transition is moved up by 0.99 eV, which makes the least direct gap 2.02 eV, as in HSE06. The band gap in HSE06 is 1.92 eV, and without phonons nothing is absorbed between the two.", "The transition across r²SCAN's least direct gap, at the zone-boundary point k = (0, 0.5, 0), is weak: its Kane energy 2|p|²/m is 0.02 eV, as a mean over polarisations. No transition at that point up to 3.0 eV higher has a mean Kane energy of 1 eV.", "Some polarisation reaches 1 per μm at 2.02 eV, and at 2.85 eV all of them do, a spread of 0.82 eV. The first polarisation lies at 16° from b and the last nearly perpendicular to the bc plane, 89° apart. In between, the strongest absorption falls back to 1.4 per μm, at 2.41 eV.", "Up to 9 eV, the mean ε₂, smoothed, has peaks of 0.52 at 2.2 eV, 0.82 at 3.0 eV and 6.7 at 7.4 eV.", "Light of 589 nm lies above the direct gap, so the index there is the real part of a complex one, which we haven't tested and which can change fast with the wavelength. The mean index rises by 0.0153 from 656 to 486 nm, for an Abbe number of 81.6, which doesn't count, since the crystal absorbs at or near those wavelengths.", "Sunlight (AM1.5G) offers 16.6 mA/cm² above the band gap of 1.92 eV, of which a film 500 nm thick on a mirror, with no reflection at its front, absorbs 12.3 by direct transitions. With only the radiative loss of a perfect absorber with that gap, a film's efficiency would be 18.3%.", "The remaining notes are on the crystal's structure and ground state.", "The crystal's relaxation began in space group P3 with 41 atoms in the primitive cell, and didn't keep that symmetry.", "The magnetic order is undecided, since the lowest states are too close to rank with confidence.", "The gap depends on the order: in r²SCAN and on the same k-points, another state, with opposed spins and no net moment, has a gap that is 0.05 eV wider."]}, "run_times": {"this_property": ["HSE06 single point with band energies (41 atoms, 18 k-points, bands at 6 k-points, spin-polarised): 3.3 min on 32 vCPUs (AMD EPYC).", "r²SCAN single point with independent-particle optics, 2 runs (41 atoms, 72 k-points, spin-polarised): 3.6 min (1 k-point for the optics, 53 empty bands) and 39 min (124 empty bands) on 16 vCPUs (AMD EPYC).", "Together these used 13 vCPU-hours."]}}